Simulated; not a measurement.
{"formula": "SrLa2F8", "space_group": "Cm", "property": "dielectric response", "method": {"name": "r²SCAN perturbation theory, at 0 K", "program": "dft", "known_error": "In our tests against measurements, in r²SCAN, electronic permittivities of main-group and closed-shell compounds were typically 4% too high (65 crystals), and static ones under 20 were 4% off (85, mostly measured at room temperature)."}, "notes": ["The indices and the reflectance, at normal incidence, hold well below the gap and above the vibrations, and the polarisability is by Clausius and Mossotti's relation. A single permittivity is a mean over directions, and the single index and the reflectance follow from the mean electronic permittivity. The principal indices are listed lowest first, and the birefringence is their spread.", "Tensors have x along a and y in the plane of a and b, and a Born tensor is that of the atom at its site's listed position, with a row for each direction of the field. An element's sites are numbered in the structure's order.", "The listed frequencies are harmonic, at Γ and transverse, with each degenerate set given once. Stability away from Γ wasn't calculated.", "The static permittivity is for a cell that keeps its shape, so it leaves out any part from a piezoelectric strain.", "The remaining notes are on the crystal's structure and ground state.", "The gap of a halide in r²SCAN is typically 25 to 35% too narrow, by our tests."], "caution": "Some of these results are doubtful; see the notes after them.", "structure": {"cell": {"a": 7.289, "b": 10.835, "c": 4.458, "beta": 105.52}, "sites": [["Sr", "2a", 0, 0, 0], ["La", "4b", 0.0111, 0.3204, 0.3853], ["F", "2a", 0.3737, 0, 0.0828], ["F", "2a", 0.6507, 0, 0.6872], ["F", "4b", -0.0016, 0.2322, 0.8763], ["F", "4b", 0.1976, 0.1337, 0.4412], ["F", "4b", 0.3141, 0.3656, 0.2851]], "relaxed_in": "r²SCAN", "starting_structure": "a calculated one from the Alexandria database"}, "values": {"static_permittivity": 10.1, "electronic_permittivity": 2.45, "ionic_permittivity": 7.67, "refractive_index": 1.56, "principal_refractive_indices": [1.53, 1.58, 1.583], "birefringence": 0.054, "reflectance_below_the_gap": 0.048, "electronic_polarisability_Å3_per_formula_unit": 13.2, "static_permittivity_tensor": [[11.1, 0, 0.8], [0, 9.18, 0], [0.8, 0, 10.0]], "electronic_permittivity_tensor": [[2.49, 0, -0.03], [0, 2.51, 0], [-0.03, 0, 2.35]], "born_charges_e": [{"site": "Sr", "mean": 2.53, "tensor": [[2.52, 0, 0.13], [0, 2.77, 0], [0.18, 0, 2.3]]}, {"site": "La", "mean": 3.94, "tensor": [[4.15, -0.02, -0.2], [0.01, 4.08, 0.01], [-0.22, 0.05, 3.59]]}, {"site": "F1", "mean": -1.28, "tensor": [[-1.06, 0, -0.21], [0, -1.77, 0], [-0.21, 0, -1.01]]}, {"site": "F2", "mean": -1.3, "tensor": [[-1.0, 0, -0.31], [0, -1.73, 0], [-0.34, 0, -1.16]]}, {"site": "F3", "mean": -1.3, "tensor": [[-0.86, -0.06, 0.29], [-0.05, -1.13, 0.07], [0.3, 0.08, -1.92]]}, {"site": "F4", "mean": -1.3, "tensor": [[-1.74, 0.15, -0.04], [0.17, -1.3, -0.08], [-0.04, -0.05, -0.87]]}, {"site": "F5", "mean": -1.31, "tensor": [[-1.78, 0.08, 0.15], [0.09, -1.28, 0.17], [0.14, 0.16, -0.87]]}], "infrared_active_frequencies_cm-1": [55, 92, 93, 113, 119, 148, 149, 164, 177, 180, 188, 203, 220, 222, 234, 239, 240, 249, 261, 263, 268, 284, 287, 296, 304, 329, 339, 341, 386, 419], "permittivity_that_each_adds": [0.01, 0.31, 0.07, 0.68, 0.88, 0.25, 0.54, 0.82, 0.21, 0.11, 0.18, 0.3, 0.11, 0.45, 0.06, 0.19, 0.21, 1.1, 0.0, 0.1, 0.54, 0.0, 0.19, 0.02, 0.08, 0.05, 0.22, 0.01, 0.0, 0.0], "other_optical_frequencies_cm-1": [], "highest_polar_longitudinal_frequency_cm-1": 457}, "ground_state": {"method": "r²SCAN", "program": "dft", "energy_above_hull_meV_per_atom": 72, "magnetic_order": "none"}, "notes_on_the_results": {"notes": ["Of the 7.67 that the ions add to the mean permittivity, 1.10 comes from the vibration at 249 cm⁻¹ (kinetic energy 74% F and 26% La), 0.88 from that at 119 cm⁻¹ (72% F and 20% Sr) and 0.82 from that at 164 cm⁻¹ (64% F and 34% La). The lowest vibration that adds 0.1 or more is at 92 cm⁻¹ (78% Sr and 16% La), and adds 0.31. The polar vibrations' mean frequency, weighted by what each adds and taken over inverse squares, is 160 cm⁻¹.", "The lowest optical vibration's kinetic energy is 85% La and 15% F, and the highest one's 100% F.", "The stiffness against its softest strain is too small, or too uncertain, to tell whether the structure is mechanically stable."]}, "run_times": {"this_property": ["r²SCAN DFPT Γ-point phonons, permittivity and Born charges with their ground state (11 atoms, 75 k-points, further k-points of its own for the field's response): 42 s on 16 vCPUs (Intel Xeon)."]}}